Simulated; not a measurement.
{"formula": "La3RhAu", "space_group": "Cmcm", "property": "optical response and colour of a metal", "method": {"name": "r²SCAN", "program": "dft", "known_error": "In our tests on 21 metals, its reflectance near 633 nm missed the measured one by 4 percentage points in the median, but by 19 to 28 in copper, TiN and AuAl₂, and in an earlier test by 38 in VN."}, "notes": ["The spectrum is that of independent particles, without local fields or spin–orbit coupling. The free electrons' damping isn't calculated, but taken as 0.1 eV. The transitions between bands are smeared by 0.1 eV, and their lifetimes, which would smooth peaks and dips, are left out.", "A reflectance is a flat surface's at normal incidence, and the colour is that of its mirror reflection in daylight. They and ε are means over polarisations. The film is free-standing and has that mean ε, and the sunlight is AM1.5G. The sphere is far smaller than the wavelength, and a value for a range is a mean over photon energy. The dip is the lowest clear local minimum from 390 to 750 nm, and its place is only rough.", "r²SCAN puts the filled d bands of Au too high, so any transitions from them begin too low, in a true metal by some tenths of an eV. r²SCAN misplaces the f levels of La, so the transitions from or to them are unreliable.", "The lowest plasmon is taken as the first energy at which ε₁ rises through zero with an ε₂ under 2, or under 5 if that zero is sharp. The strongest peak of energy loss can lie far higher. Over 8 eV ε₁ often grazes zero, so the plasmon can be many eV wide, and another zero could have counted. Its energy hasn't been tested against measurement."], "caution": "The crystal's structure or ground state is in some doubt; see the notes after the results.", "values": {"unscreened_plasma_energy_of_free_electrons_eV": 2.76, "least_unscreened_plasma_energy_over_polarisations_eV": 2.6, "polarisation_of_plasmon_and_onset": "along c", "lowest_plasmon_eV": 11.05, "interband_onset_eV": null, "reflectance_percent": {"450 nm": 40, "550 nm": 50, "633 nm": 60, "650 nm": 61}, "permittivity_at_633_nm": {"ε1": -7.4, "ε2": 13}, "dip_in_reflectance": {"wavelength_nm": 450, "reflectance_percent": 40}, "interband_ε2": {"0.5 eV": 81, "0.75 eV": 58, "1 eV": 37, "1.25 eV": 30, "1.5 eV": 24, "2 eV": 12, "3 eV": 10, "5 eV": 7.6}, "plasmonic_quality_−ε1/ε2_at_633_nm": 0.55, "colour_CIELAB": {"L*": 77, "a*": 4, "b*": 12, "C*": 13}, "sunlight_absorbed_by_an_opaque_piece_percent": 40, "daylight_through_a_10_nm_film_percent": 38, "width_of_hyperbolic_range_eV": 0.0, "absorption_of_a_small_sphere_in_water_um2_per_um3": {"400 to 700 nm": 23, "700 to 1350 nm": 5.4}, "mean_interband_ε2_from_800_to_2500_nm": 43}, "structure": {"cell": {"a": 4.15, "b": 13.545, "c": 10.707}, "sites": [["La", "4c", 0, 0.0798, 0.25], ["La", "8f", 0, 0.3635, 0.0645], ["Rh", "4a", 0, 0, 0], ["Au", "4c", 0, 0.7494, 0.25]], "relaxed_in": "r²SCAN", "starting_structure": "a calculated one from the Alexandria database"}, "ground_state": {"method": "r²SCAN", "program": "dft", "energy_above_hull_meV_per_atom": 25, "magnetic_order": "none"}, "notes_on_the_results": {"notes": ["The free electrons' plasma energy is 2.76 eV (2.7 along a, 2.6 along b and 3.0 along c). The plasmon is given for light polarised along c, where the crystal conducts best. That polarisation's ε₁ first rises through zero at 3.18 eV, but with an ε₂ of 8.7 that is too damped to count as a plasmon. The lowest zero that is sharp, or has little loss, is the plasmon at 11.05 eV.", "Up to 8 eV, the mean ε₂ of the transitions between bands has a local peak of 12 at 3.5 eV. For light polarised along c, the ε₂ of the transitions between bands is already over 1 at 0.3 eV, the lowest energy that is looked at, so no onset is given. A clear window, in which it stays under 1 just above the plasmon, is looked for only where the plasmon lies under 5 eV.", "At 633 nm, by axis, ε is −12 + 16i along a, −6.4 + 11i along b and −3.5 + 14i along c. Depending on the polarisation, it reflects 69% along a, 59% along b and 53% along c, a contrast of 15 points by the unrounded values.", "The absorption of a small sphere of it in water has no strong, clear peak between 0.5 and 5 eV, but rises to 66 μm² per μm³ by 5 eV. The sphere's plasmon needs ε₁ near −3.5 and a small ε₂.", "From 2.58 eV to 3.59 eV, ε₁ is negative for one polarisation and positive for another, and that is the widest of several such stretches. But to count as hyperbolic it has to be larger in size than ε₂ in both, and no such range is 0.05 eV wide. Within that stretch it comes nearest at 3.36 eV, where ε is −2.1 + 12i along a, 2.2 + 13i along b and 1.3 + 9.4i along c.", "The remaining notes are on the crystal's structure and ground state.", "Another structure of this formula, one built by analogy with a form of La₃RhPb, in space group Pnma, lies 20 meV per atom below the crystal."]}, "run_times": {"this_property": ["r²SCAN single point with independent-particle optics (10 atoms, 192 k-points, 234 bands, k·p interpolation between the k-points): 4.8 min on 4 vCPUs (AMD EPYC)."]}}